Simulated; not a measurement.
{"formula": "CuGeAsTe", "space_group": "R3m", "property": "phonon-limited electrical resistivity", "method": {"name": "Harmonic phonons and their coupling to the electrons by linear response in PBEsol, with spin–orbit coupling, and then the Boltzmann equation, whose result our own script scales to the converged plasma energy", "program": "dft", "known_error": "In our tests on 16 heavy metals it gave 0.6 to 1.3 times the measured resistivities, and typically 0.85 times."}, "notes": ["The mesh of phonons stands for a supercell 12 Å wide. The electrons' smearing of 0.4 eV, with which the phonons were calculated, can hide a weak charge-density wave. For the sums over the Fermi surface, the phonons and their coupling were interpolated onto a much denser mesh.", "The resistivity that is given without an axis is the inverse of the conductivity's mean over directions, the mean free path is a mean too, and the plasma energy a root mean square.", "The wire is a square one along the best of three directions at right angles, whose walls scatter every electron diffusely. Wires in other directions may differ: in our two tests on cubic metals, they gave up to 7% more in NiAl, and about twice as much in ReO₃.", "In our tests on 19 superconductors, which were without spin–orbit coupling, λ in PBEsol missed the value inferred from experiment by a factor of 1.4 on average.", "It's in PBEsol since we don't run r²SCAN's linear response with spin–orbit coupling."], "caution": "Some of these results are doubtful; see the notes after them.", "values": {"resistivity_300K_microohm_cm": 53, "resistivity_by_axis_300K_microohm_cm": {"a": 48, "c": 65}, "resistivity_rise_300K_percent_per_K": 0.35, "resistivity_77K_microohm_cm": 9.7, "resistivity_of_8nm_wire_along_best_of_three_axes_300K_microohm_cm": 85, "current_weighted_mean_free_path_300K_nm": 7.1, "drude_lifetime_300K_fs": 13, "electronic_thermal_conductivity_by_wiedemann_franz_300K_W_per_m_K": 14, "plasma_energy_eV": 2.7, "plasma_energy_by_axis_eV": {"a": 2.8, "c": 2.5}, "root_mean_square_fermi_speed_1e6_m_per_s": 0.49, "states_of_both_spins_at_fermi_level_per_eV_per_atom": 0.28, "electron_phonon_coupling_lambda": 0.31, "transport_electron_phonon_coupling": 0.35, "phonon_energy_below_which_half_of_the_transport_coupling_lies_meV": 9.9, "phonon_energy_below_which_half_of_the_resistivity_at_77K_lies_meV": 8.4}, "structure": {"cell": {"a": 4.093, "c": 20.027}, "sites": [["Cu", "3a", 0, 0, 0], ["Ge", "3a", 0, 0, 0.4977], ["As", "3a", 0, 0, 0.1166], ["Te", "3a", 0, 0, 0.6277]], "relaxed_in": "r²SCAN+rVV10", "starting_structure": "a calculated one from the Alexandria database"}, "ground_state": {"method": "r²SCAN+rVV10", "program": "dft", "energy_above_hull_meV_per_atom": 50, "magnetic_order": "none"}, "notes_on_the_results": {"notes": ["In μΩ cm, the resistivity is 1207 times the transport coupling, λ_tr, over the square of the plasma energy in eV, times 0.97 for how fully 300 K excites the phonons, and times 0.93 for the rest: the current favours the states that scatter least, and the bands change within kT of the Fermi level. The rise with temperature and the value at 77 K are by Ziman's formula, which at 77 K lay 10 to 80% above the full Boltzmann equation in our tests.", "The mean free path isn't scaled to the converged plasma energy, and its convergence with the mesh for the Fermi surface wasn't checked. With an eighth of the points on the mesh for the Fermi surface, the resistivity comes out within 1%, and the wire's differs by under 1%. The full mesh's density of states is within 3% of the converged one. The phonons' own mesh wasn't refined. At q = (0, 0, 1.5) and q = (0.5, 0, 0.5) in the reciprocal axes of the cell that is given, where a distortion would double the primitive cell, the phonons are merely interpolated, so an instability there could be missed."]}, "run_times": {"this_property": ["PBEsol single point (4 atoms, 108 k-points): 3 s on 4 vCPUs (Intel Xeon Platinum 8488C).", "PBEsol relaxation, 2 runs (4 atoms): 17 s (500 k-points, 5 steps) and 32 s (2,048 k-points, 7 steps) on 4 vCPUs.", "PBEsol+SOC DFPT electron–phonon coupling with its ground state, Boltzmann resistivity and Eliashberg equations (4 atoms, 432 k-points, 16-point q-mesh, 8,192-point fine k- and q-mesh): 37 min on 60 vCPUs (Intel Xeon).", "Together these used 37 vCPU-hours."]}}